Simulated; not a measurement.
{"formula": "Hf2TiN2", "space_group": "C2/m", "property": "dilute substitutional solute", "of": {"solute": "Bi"}, "method": {"name": "r²SCAN supercell, relaxed in a fixed cell and corrected for its strain", "program": "dft", "known_error": "In pure non-magnetic metals, plain r²SCAN missed 22 measured heats of solution by 0.13 eV on average and up to 0.5, 32 changes of volume by 0.6 Å³ and up to 3.8, with transition metals' the worst, and 18 bindings with a vacancy by 0.07 eV and up to 0.2, and all three heats at saturation were 0.3 to 0.7 eV too high; no compound was checked."}, "notes": ["One atom of Bi took the place of one of Hf or Ti or N in a supercell of 60 atoms that repeats every 9.3 Å, and the atoms were relaxed in the fixed cell. Each of five unlike sites was calculated.", "An element's sites are numbered in the order in which the structure lists them.", "The values leave out spin–orbit coupling."], "structure": {"cell": {"a": 10.046, "b": 4.618, "c": 6.15, "beta": 114.09}, "sites": [["Hf", "4i", 0.0182, 0, 0.2659], ["Hf", "4i", 0.3258, 0, 0.8957], ["Ti", "4i", 0.3525, 0, 0.3972], ["N", "4i", 0.1696, 0, 0.0856], ["N", "4i", 0.4943, 0, 0.7496]], "relaxed_in": "r²SCAN", "starting_structure": "a calculated one from the Alexandria database"}, "values": {"replaces": "Hf", "site": ["Hf", "4i", 0.0182, 0, 0.2659], "heat_of_solution_from_its_element_eV": 4.8, "chemical_potential_of_the_replaced_atom_for_that_heat_from_its_element_eV": -0.37, "heat_of_solution_at_saturation_eV": 4.94, "change_of_volume_Å3_per_solute_atom": 10.0}, "ground_state": {"method": "r²SCAN", "program": "dft", "energy_above_hull_meV_per_atom": 28, "magnetic_order": "none"}, "notes_on_the_results": {"notes": ["Its heat of solution on Hf1 is 4.80 eV, counted from rhombohedral Bi (space group R-3m). By these energies the host lies above a mixture of other phases, and so can't grow in equilibrium. The conditions that those would set stand in for its growth, and of them the one that favours the solute most is taken, with a chemical potential, counted from the element at 0 K, of −0.37 eV for Hf, in equilibrium with solid Hf₃N₂ from the Materials Project and solid HfN from OQMD. The heat would be 4.83 eV on Ti, 5.27 eV on Hf2, 7.19 eV on N1 and 7.26 eV on N2, in the growth that favours each. So those differences needn't be site preferences. The Bi prefers the site of Hf1 to that of Ti by 0.03 eV where the host is grown poorest in Hf or Ti or N. At saturation the heat on Hf1 is 4.94 eV, with chemical potentials, counted from the elements at 0 K, of −0.13 eV for Bi and −0.37 eV for Hf, in equilibrium with solid Hf₃N₂ from the Materials Project, solid Hf₈Bi₉ (structure by analogy) and solid HfN from OQMD. That heat depends on how stable solid Hf₈Bi₉ and solid HfN really are, for which only a predicted structure was used. The higher the heat at saturation, the less dissolves. The host lies 28 meV per atom above its competing phases of other formulas, and is taken as level with them for the chemical potentials, which is a convention: setting them by the host and some of those phases could move a heat by many times that much.", "With the Bi on Hf1, relaxing moves the nearest atoms: 4 N by 0.12 to 0.28 Å outwards. The Bi ends 0.64 Å off the site, and as nearest neighbours has 4 N at 2.62 to 2.96 Å, 1 Hf at 2.75 Å and 3 Ti at 2.75 to 2.92 Å. By the cell's stress and the host's bulk modulus, each atom of Bi would swell the crystal by 10.0 Å³, or 77% of a mean atom's volume. For the fixed cell's strain, 0.06 eV has been taken off its energy there. For a large misfit, larger cells changed the heats by up to 0.2 eV in our three tests, and may change them by more. This state has no moments, and no run started with one on the solute.", "On Ti the Bi would change the volume by +10.5 Å³, and has 3 N at 2.31 to 2.76 Å. On Hf2 it would change the volume by +11.9 Å³, ends 0.88 Å off the site, and has 4 N at 2.59 to 2.82 Å, 3 Ti at 2.68 to 2.74 Å and 2 Hf at 2.85 to 3.01 Å. On N1 it would change the volume by +28.9 Å³, and has 1 Ti at 2.45 Å and 5 Hf at 2.57 to 2.62 Å. On N2 it would change the volume by +25.6 Å³, and has 2 Ti at 2.47 to 2.50 Å, 4 Hf at 2.60 to 2.72 Å and 1 N at 2.85 Å.", "No site between the atoms was calculated. Each cell was relaxed again after the Bi had been pushed 0.3 Å off its place, so that no symmetry could hold it. That gained no more than 0.02 eV. A lower form may still have been missed. Zero-point motion and the entropy of vibrations are left out."]}, "run_times": {"this_property": ["Choice of a supercell: 3 s on 16 vCPUs (AMD EPYC).", "r²SCAN single point (10 atoms, 1,134 k-points): 52 s on 16 vCPUs (AMD EPYC).", "r²SCAN single point, 12 runs: from 39 s (10 atoms, 1,134 k-points) to 13 min (60 atoms, 189 k-points) on 16 vCPUs, summing to 42 min.", "r²SCAN relaxation in a fixed cell, 15 runs (60 atoms, 3×3×3 k-mesh): from 48 s (5 steps) to 6.1 min (6 steps) on 16 vCPUs, summing to 25 min.", "Together these used 18 vCPU-hours.", "Its runs, timed or not, include those on the perfect crystal, but not any shared ones behind its elements' energies and its competing phases."]}}